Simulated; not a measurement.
{"formula": "C18H30O24Zn3", "space_group": "C2", "property": "relaxed structure and formation energy", "method": {"name": "r²SCAN+rVV10", "program": "dft", "known_error": "On molecular and organic crystals with hydrogen in our tests, none with a Hubbard U, it put 14 formation energies 0.1 eV per atom below their measured enthalpies, and made volumes 5% too small, on average. Its competing phases and elements may have used any of our builds. Put on one zero, their energies agreed within 0.13 meV per atom in nine of ten, but about one magnetic run in fifty ended in another state."}, "notes": ["The hull is built from a list of measured and predicted phases of these elements, in the same method. Most of those were relaxed by a learned potential and then loosely by DFT, which in a few left the potential's cell as it was.", "The formation energy leaves out zero-point energy, which matters with so much hydrogen.", "An organic compound can lie far above the hull and still keep, since its bonds change only over high barriers.", "The groups are judged by their atoms' distances, and leave out bonds to metals.", "A label such as Zn1 counts that element's sites, in the structure's order.", "The formation energy is relative to hcp Zn, H₂ molecules, graphite and O₂ molecules.", "Our list of phases has no other structure of this formula, so none was compared.", "The gap in r²SCAN+rVV10 is typically 20 to 30% too narrow, by our tests."], "structure": {"cell": {"a": 17.164, "b": 12.983, "c": 6.333, "beta": 111.43}, "sites": [["Zn", "2a", 0, 0.0062, 0], ["Zn", "4c", 0.2415, 0.2102, 0.7621], ["H", "2a", 0, 0.6061, 0], ["H", "2b", 0, 0.3364, 0.5], ["H", "4c", 0.0625, 0.9334, 0.6847], ["H", "4c", 0.0746, 0.8742, 0.3392], ["H", "4c", 0.0965, 0.046, 0.7221], ["H", "4c", 0.1175, 0.8703, 0.1533], ["H", "4c", 0.1233, 0.1233, 0.4137], ["H", "4c", 0.1299, 0.3194, 0.202], ["H", "4c", 0.1315, 0.6215, 0.698], ["H", "4c", 0.1436, 0.8016, 0.8679], ["H", "4c", 0.177, 0.7697, 0.5302], ["H", "4c", 0.1971, 0.0463, 0.5609], ["H", "4c", 0.2134, 0.88, 1.0397], ["H", "4c", 0.245, 0.0798, 0.0938], ["H", "4c", 0.2232, 0.1877, 0.1752], ["H", "4c", 0.2474, 0.3461, 0.4223], ["C", "2a", 0, 0.1956, 0], ["C", "2a", 0, 0.309, 0], ["C", "2a", 0, 0.5227, 0], ["C", "2b", 0, 0.4197, 0.5], ["C", "2b", 0, 0.634, 0.5], ["C", "2b", 0, 0.7484, 0.5], ["C", "4c", 0.0735, 0.3623, 0.1138], ["C", "4c", 0.0743, 0.4727, 0.6093], ["C", "4c", 0.0741, 0.5799, 0.6098], ["C", "4c", 0.0744, 0.4694, 0.1114], ["C", "4c", 0.1527, 0.4126, 0.7247], ["C", "4c", 0.1556, 0.5246, 0.2278], ["O", "4c", 0.0656, 0.995, 0.7749], ["O", "4c", 0.0603, 0.1462, 0.1413], ["O", "4c", 0.0695, 0.7965, 0.5692], ["O", "4c", 0.0857, 0.9137, 0.2225], ["O", "4c", 0.1497, 0.3175, 0.6816], ["O", "4c", 0.1565, 0.6202, 0.1902], ["O", "4c", 0.1579, 0.1019, 0.5684], ["O", "4c", 0.1751, 0.8183, 0.0262], ["O", "4c", 0.2164, 0.459, 0.8595], ["O", "4c", 0.2178, 0.4736, 0.3552], ["O", "4c", 0.2206, 0.1482, 0.0425], ["O", "4c", 0.2353, 0.7732, 0.5444]], "relaxed_in": "r²SCAN+rVV10", "before_relaxation": {"source": "a measured one from the Crystallography Open Database", "space_group": "C2", "cell": {"a": 17.42, "b": 12.923, "c": 6.583, "beta": 111.93}, "sites": [["Zn", "2a", 0, 0, 0], ["Zn", "4c", 0.2414, 0.2119, 0.7674], ["H", "2a", 0, 0.595, 0], ["H", "2b", 0, 0.3476, 0.5], ["H", "4c", 0.0628, 0.9325, 0.7317], ["H", "4c", 0.076, 0.8716, 0.31], ["H", "4c", 0.1027, 0.0255, 0.8106], ["H", "4c", 0.103, 0.8656, 0.136], ["H", "4c", 0.1187, 0.1319, 0.4712], ["H", "4c", 0.1214, 0.3263, 0.1833], ["H", "4c", 0.1223, 0.6166, 0.68], ["H", "4c", 0.1476, 0.7713, 0.9312], ["H", "4c", 0.1828, 0.776, 0.472], ["H", "4c", 0.1838, 0.0632, 0.5088], ["H", "4c", 0.2141, 0.838, 0.9703], ["H", "4c", 0.2413, 0.0887, 0.0719], ["H", "4c", 0.2409, 0.1888, 0.1509], ["H", "4c", 0.2461, 0.3393, 0.4639], ["C", "2a", 0, 0.1942, 0], ["C", "2a", 0, 0.3079, 0], ["C", "2a", 0, 0.5231, 0], ["C", "2b", 0, 0.4195, 0.5], ["C", "2b", 0, 0.6343, 0.5], ["C", "2b", 0, 0.7509, 0.5], ["C", "4c", 0.0728, 0.3623, 0.1079], ["C", "4c", 0.0734, 0.4732, 0.6071], ["C", "4c", 0.0734, 0.5805, 0.6077], ["C", "4c", 0.0738, 0.4695, 0.1046], ["C", "4c", 0.151, 0.4124, 0.7244], ["C", "4c", 0.1555, 0.5252, 0.2151], ["O", "4c", 0.056, 0.9952, 0.7602], ["O", "4c", 0.0651, 0.1437, 0.1101], ["O", "4c", 0.069, 0.7988, 0.5726], ["O", "4c", 0.0828, 0.905, 0.2064], ["O", "4c", 0.1476, 0.316, 0.6947], ["O", "4c", 0.1575, 0.6192, 0.1705], ["O", "4c", 0.1587, 0.1013, 0.5693], ["O", "4c", 0.1769, 0.8179, 0.0159], ["O", "4c", 0.2141, 0.4598, 0.8476], ["O", "4c", 0.216, 0.4746, 0.3411], ["O", "4c", 0.2198, 0.1486, 0.0419], ["O", "4c", 0.2349, 0.7782, 0.5063]]}}, "values": {"formation_energy_eV_per_atom": -0.876, "energy_above_hull_meV_per_atom": 89, "cohesive_energy_eV_per_atom": 4.64, "band_gap_eV": 3.63, "gap_is_direct": false, "least_direct_gap_eV": 3.66, "density_g_per_cm3": 2.09, "volume_Å3_per_atom": 8.76, "magnetic_order": "none", "covalent_groups_of_non_metals_per_formula_unit": {"C9H3O6": 2, "H2O": 12}, "dimensions_of_bonding": 1, "is_polar": true, "nearest_neighbours_Å": {"H–O": 0.97, "H–C": 1.08, "C–O": 1.26, "C–C": 1.39, "Zn–O": 2.02}, "neighbours": {"Zn1 and Zn2": "6 O at 2.02 to 2.27 Å [ZnO₆ octahedron, uneven bonds, angles 62 to 107°]", "H1, H2, H8 and H9": "1 C at 1.08 Å", "H3, H4, H5, H10, H11 and H15": "1 O at 0.97 to 0.98 Å, facing 1 O at 1.80 to 1.99 Å (O–H···O 160 to 172°)", "H6, H7, H12, H13, H14 and H16": "1 O at 0.98 to 1.02 Å, facing 1 O at 1.53 to 1.74 Å (O–H···O 158 to 178°)", "C1, C6, C11 and C12": "2 O at 1.26 to 1.27 Å (119 to 125° apart) and 1 C at 1.47 to 1.50 Å", "C2, C5, C8 and C10": "3 C at 1.39 to 1.50 Å", "C3, C4, C7 and C9": "1 H at 1.08 Å and 2 C at 1.39 to 1.40 Å (C–C–C 120 to 121°)", "O1, O4, O7, O8 and O11": "2 H at 0.97 to 1.02 Å (106 to 111° apart) and 1 Zn at 2.02 to 2.12 Å", "O2, O5 and O6": "1 C at 1.26 to 1.27 Å and 1 Zn at 2.02 to 2.12 Å (C–O–Zn 89 to 131°)", "O3, O9 and O10": "1 C at 1.26 to 1.27 Å", "O12": "2 H at 0.97 and 0.99 Å (106° apart) and 1 Zn at 2.27 Å"}, "lowest_mixture_of_other_formulas": [{"formula": "H2O", "space_group": "R-3", "share_of_atoms": 0.6, "formation_energy_eV_per_atom": -1.067, "structure_is_from": "the Materials Project"}, {"formula": "ZnCO3", "space_group": "R-3c", "share_of_atoms": 0.2, "formation_energy_eV_per_atom": -1.623, "structure_is_from": "the Materials Project"}, {"formula": "C", "share_of_atoms": 0.2}], "energy_above_that_mixture_meV_per_atom": 89}, "measured": ["Measured at an unlisted temperature: a = 17.420 Å, b = 12.923 Å, c = 6.583 Å and β = 111.93° (Huan et al., CrystEngComm, 2024; COD 7249035). The relaxed volume is 4.4% smaller. In the measured cell, the relaxed fractional coordinates put every atom but H within 0.26 Å of its measured place, and every H within 0.71 Å. A measured place of H is often rough, above all where it was found with X-rays, which hardly see H and put it too near the atom that it is bonded to."], "notes_on_the_results": {"notes": ["DFT reaches this structure both by itself and after a learned potential has taken the relaxation's first steps. No distortion of lower symmetry was looked for, except any that an order of spins or orbitals brings, so the crystal may be unstable against one.", "The strongest bonds, judged by their lengths, form chains, and the shortest contact between those is H–O at 1.63 Å. Between atoms other than H it is O–O at 2.61 Å.", "No moments survive from a start with parallel spins.", "The band gap is indirect, from a point near k = (0.2, 0.17, 0.13) to the zone-boundary point k = (0, 0, 0.5). The least direct gap lies at a point near k = (0.07, 0, −0.4). Here k is in the reciprocal axes of the conventional cell."]}, "run_times": {"relaxation_and_ground_state": ["The learned potential PET-MAD, first guess at the structure, which DFT may not use (75 atoms): 51 s on 4 vCPUs (AMD EPYC).", "r²SCAN+rVV10 single point, 2 runs (75 atoms, 18 k-points, spin-polarised): 28 to 29 s each on 16 vCPUs (AMD EPYC).", "r²SCAN+rVV10 relaxation, 4 runs (75 atoms): from 23 s (12 k-points, 5 steps) to 44 s (18 k-points, 8 steps) on 16 vCPUs (AMD EPYC), summing to 2.2 min.", "r²SCAN+rVV10 single point with band energies, 2 runs (75 atoms, 18 k-points): 35 s (bands at 41 k-points) and 42 s (bands at 53 k-points) on 16 vCPUs (AMD EPYC).", "Together these used 75 vCPU-minutes."]}}